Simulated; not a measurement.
{"formula": "YZrCo4", "space_group": "F-43m", "property": "magnetic ordering temperature, exchange couplings and magnons", "method": {"name": "r²SCAN linear response, with a classical Monte Carlo", "program": "The DFT code and UppASD 6.0.2"}, "notes": ["The spins are turned slightly, with all the electrons free to relax, and the energy is mapped on E = −Σ J e·e over pairs of unit vectors, so a positive J favours parallel spins.", "The Curie–Weiss temperature is much rougher than an ordering temperature, and can have the wrong sign where couplings compete.", "A coupling's neighbours are the number of such pairs that an atom of its first site has, on average.", "The remaining notes are on the crystal's structure and ground state.", "r²SCAN puts the magnetic metals Cr, Fe and Co too low in energy beside many of their compounds, so one that has been made can seem unstable, most of all where that element is among its competing phases.", "r²SCAN can give a metal moments that are too large, or that the real one lacks, and can choose the wrong order."], "caution": "Some of these results are doubtful; see the notes after them.", "structure": {"cell": {"a": 7.047}, "sites": [["Y", "4a", 0, 0, 0], ["Zr", "4c", 0.25, 0.25, 0.25], ["Co", "16e", 0.6247, 0.6247, 0.6247]], "relaxed_in": "r²SCAN", "starting_structure": "a calculated one from the Alexandria database"}, "values": {"curie_temperature_K": 476, "mean_field_temperature_K": 787, "curie_weiss_temperature_K": 787, "model_keeps_the_order": true, "magnon_bandwidth_meV": 639, "mean_spins_with_what_they_induce_μB": {"Co": 0.88}, "chief_couplings": [{"pair": "Co–Co", "distance_Å": 2.49, "neighbours": 6, "J_meV": 33.0}, {"pair": "Co–Co", "distance_Å": 4.32, "neighbours": 12, "J_meV": 3.3}, {"pair": "Co–Co", "distance_Å": 4.98, "neighbours": 6, "J_meV": -0.7}, {"pair": "Co–Co", "distance_Å": 4.98, "neighbours": 6, "J_meV": 0.2}, {"pair": "Co–Co", "distance_Å": 5.57, "neighbours": 12, "J_meV": -1.5}, {"pair": "Co–Co", "distance_Å": 7.47, "neighbours": 12, "J_meV": -0.6}, {"pair": "Co–Co", "distance_Å": 7.47, "neighbours": 6, "J_meV": 0.3}]}, "ground_state": {"method": "r²SCAN", "program": "dft", "energy_above_hull_meV_per_atom": 77, "magnetic_order": "ferrimagnetic"}, "notes_on_the_results": {"notes": ["In this calculation it is a metal. The moments on Y (0.46 μB) and Zr (0.71 μB) count as induced, and not as spins. Induced moments are by Hirshfeld's partitioning.", "All of one atom's couplings add up to: Co +203 meV. The model fades them out between 12 and 24 Å, and each sum is of the faded ones, though the chief couplings are given whole.", "In the model this order is stable against every small turn, so no spiral, canting or other order lies lower.", "Moments this small change their size as they turn, which the model leaves out, so the temperatures may be wrong by a factor of two or more.", "The magnons are from linear spin-wave theory without anisotropy, and the stiffness D of ħω = Dq² is 349 meV Å². That is an exchange stiffness A of 5.6 pJ/m. But the long waves depend too much on distant couplings for that to be given as a value. The higher magnons would be broadened by the electrons' spin flips. The model holds these small moments at a fixed size, so its magnons may be far off.", "The response is on a k-mesh of 1,024 points, with a smearing of 0.1 eV.", "A metal's distant couplings converge slowly. In our test on 142 metals of up to 16 atoms, by the force theorem, a k-mesh 1.5 times as fine, with the couplings faded out by 36 Å, changed the mean-field temperature by a median 1%. It changed those stiffnesses and magnon speeds that we would give as values by a median 3%, and one in ten by over 14%, and it reversed the order's stability against small turns in 9 of the metals."]}, "run_times": {"this_property": ["r²SCAN single point (6 atoms, 6×6×6 k-mesh, spin-polarised, light settings): 7 s on 4 vCPUs (AMD EPYC).", "r²SCAN single point with exchange couplings (6 atoms, 1,024 k-points, spin-polarised): 12 min on 8 vCPUs (Intel Xeon).", "UppASD, classical Heisenberg Monte Carlo temperature scan with the model's ground state and spin waves (4 spins and 5,272 couplings per cell, supercells of some thousands of spins): 8.7 min on 4 vCPUs (AMD EPYC).", "Together these used 2.2 vCPU-hours."]}}